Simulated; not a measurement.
{"formula": "Au9Sn", "space_group": "C2/m", "property": "optical response and colour of a metal", "method": {"name": "r²SCAN", "program": "dft", "known_error": "In our tests on 21 metals, its reflectance near 633 nm missed the measured one by 4 percentage points in the median, but by 19 to 28 in copper, TiN and AuAl₂, and in an earlier test by 38 in VN."}, "notes": ["The spectrum is that of independent particles, without local fields or spin–orbit coupling. The free electrons' damping isn't calculated, but taken as 0.1 eV. The transitions between bands are smeared by 0.1 eV, and their lifetimes, which would smooth peaks and dips, are left out.", "A reflectance is a flat surface's at normal incidence, and the colour is that of its mirror reflection in daylight. They and ε are means over polarisations. The film is free-standing and has that mean ε, and the sunlight is AM1.5G. The sphere is far smaller than the wavelength, and a value for a range is a mean over photon energy.", "r²SCAN puts the filled d bands of Au too high, so any transitions from them begin too low, in a true metal by some tenths of an eV.", "The lowest plasmon is taken as the first energy at which ε₁ rises through zero with an ε₂ under 2, or under 5 if that zero is sharp."], "values": {"unscreened_plasma_energy_of_free_electrons_eV": 6.85, "least_unscreened_plasma_energy_over_polarisations_eV": 6.36, "polarisation_of_plasmon_and_onset": "in the direction in which the crystal conducts best", "lowest_plasmon_eV": null, "interband_onset_eV": null, "reflectance_percent": {"450 nm": 56, "550 nm": 67, "633 nm": 80, "650 nm": 81}, "permittivity_at_633_nm": {"ε1": -15, "ε2": 8.1}, "interband_ε2": {"0.5 eV": 125, "0.75 eV": 48, "1 eV": 31, "1.25 eV": 23, "1.5 eV": 15, "2 eV": 7.2, "3 eV": 8.2, "5 eV": 5.1}, "plasmonic_quality_−ε1/ε2_at_633_nm": 1.9, "colour_CIELAB": {"L*": 86, "a*": 7, "b*": 11, "C*": 13}, "sunlight_absorbed_by_an_opaque_piece_percent": 23, "daylight_through_a_10_nm_film_percent": 40, "width_of_hyperbolic_range_eV": 0.0, "absorption_of_a_small_sphere_in_water_um2_per_um3": {"400 to 700 nm": 24, "700 to 1350 nm": 2.2}, "mean_interband_ε2_from_800_to_2500_nm": 40}, "structure": {"cell": {"a": 9.387, "b": 4.182, "c": 9.223, "beta": 88.4}, "sites": [["Au", "2a", 0, 0, 0], ["Au", "4i", 0.1004, 0, 0.2936], ["Au", "4i", 0.2015, 0, 0.6034], ["Au", "4i", 0.2983, 0, 0.9021], ["Au", "4i", 0.4, 0, 0.1958], ["Sn", "2d", 0, 0.5, 0.5]], "relaxed_in": "r²SCAN", "starting_structure": "a calculated one, made by putting other elements into a structure from the Materials Project or the Crystallography Open Database and relaxing it with the learned potential PET-OMat"}, "ground_state": {"method": "r²SCAN", "program": "dft", "energy_above_hull_meV_per_atom": 32, "magnetic_order": "none"}, "notes_on_the_results": {"notes": ["The free electrons' plasma energy is 6.85 eV (7.3 along b, 6.9 at 38° from c and 6.4 at 37° from a). The plasmon is given for light polarised in the direction in which the crystal conducts best. That polarisation's ε₁ first rises through zero at 4.89 eV, but with an ε₂ of 5.1 that is too damped to count as a plasmon. That polarisation has no plasmon up to 23 eV.", "Up to 8 eV, the mean ε₂ of the transitions between bands has a local peak of 9.5 at 2.6 eV. For light polarised in the direction in which the crystal conducts best, the ε₂ of the transitions between bands is already over 1 at 0.3 eV, the lowest energy that is looked at, so no onset is given.", "At 633 nm, depending on the polarisation, the reflectance runs from 79 to 83%, a contrast of 4 points.", "The absorption of a small sphere of it in water has no strong, clear peak between 0.5 and 5 eV, but rises to 72 μm² per μm³ by 5 eV. The sphere's plasmon needs ε₁ near −3.5 and a small ε₂.", "From 4.89 eV to 5.20 eV, ε₁ is negative for one polarisation and positive for another, and that is the widest of several such stretches. But to count as hyperbolic it has to be larger in size than ε₂ in both, and no such range is 0.05 eV wide. Within that stretch it comes nearest at 5.12 eV, where ε is −0.11 + 5.1i at 15° from c and 0.12 + 4.9i at 17° from a."]}, "run_times": {"this_property": ["r²SCAN single point with independent-particle optics (10 atoms, 384 k-points, 192-point k-mesh for the optics, 149 bands, k·p interpolation between the k-points): 55 s on 16 vCPUs (AMD EPYC)."]}}